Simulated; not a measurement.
{"formula": "CsNbB2O6", "space_group": "Pmn2_1", "property": "the gap in a hybrid made for molecules, with unscreened exchange at long range", "method": {"name": "a long-range corrected hybrid, starting from the crystal as relaxed in r²SCAN", "program": "dft", "settings": {"hybrid": "CAM-B3LYP"}, "run_in": "CAM-B3LYP", "as_run": ["The DFT code calculated the crystal as relaxed in r²SCAN, with no atom moved, in CAM-B3LYP, which has 19% exact exchange at short range and 65% at long range, with parameters fitted to molecules."], "in_general": "CAM-B3LYP (Yanai et al., 2004) and LC-ωPBE (Vydrov and Scuseria, 2006) lack a crystal's screening. Spin–orbit coupling and zero-point motion are left out. Allowing for those, in our tests CAM-B3LYP's gaps were 1 to 3 eV too wide in semiconductors and main-group oxides, and LC-ωPBE's 4 to 5, reaching 5 and 7 with partly filled d shells. CAM-B3LYP was within about 1 eV in alkali halides and alkaline-earth fluorides. The DFT code gives the levels and the moments. Our own scripts find the band edges, taking levels between the k-mesh's points from a like hybrid of shorter range."}, "notes": ["The DFT code calculated the crystal as relaxed in r²SCAN, with no atom moved, in CAM-B3LYP, which has 19% exact exchange at short range and 65% at long range, with parameters fitted to molecules."], "structure": {"cell": {"a": 7.579, "b": 3.996, "c": 9.766}, "sites": [["Cs", "2a", 0, 0.0305, 0], ["Nb", "2a", 0, 0.3859, 0.3897], ["B", "4b", 0.1632, 0.5111, 0.678], ["O", "2a", 0, 0.5346, 0.7439], ["O", "2a", 0, 0.937, 0.3889], ["O", "4b", 0.1765, 0.4408, 0.5429], ["O", "4b", 0.191, 0.4346, 0.2551]], "relaxed_in": "r²SCAN", "starting_structure": "a measured one from the Crystallography Open Database"}, "values": {"band_gap_by_CAM-B3LYP_in_eV": 8.0}, "notes_on_the_results": {"notes": ["Band gap (CAM-B3LYP): 8.00 eV, indirect, from the zone-boundary point k = (0, 0.5, 0) to Γ. The least direct gap is 8.30 eV, at Γ. r²SCAN's own gap is 3.81 eV, and its least direct gap is 4.00 eV. Here k is in the reciprocal axes of the conventional cell."]}, "run_times": {"this_calculation": ["CAM-B3LYP single point (20 atoms, 20 k-points): 1.7 min on 16 vCPUs (Intel Xeon).", "The DFT code, double-range-separated hybrid single point with band energies (20 atoms, 20 k-points, bands at 7 k-points): 1.8 min on 16 vCPUs (AMD EPYC).", "Together these used 55 vCPU-minutes."]}}